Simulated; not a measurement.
{"formula": "TiCr6Mn2", "space_group": "C2/m", "property": "electric field gradients and quadrupole couplings", "method": {"name": "r²SCAN", "program": "dft", "known_error": "In our tests on 74 crystals, none a known magnet or with a U, 83 quadrupole couplings lay typically 10% from the measured ones, but small ones can be far off, and in four salts with nearly degenerate d orbitals Fe's Mössbauer splittings were mostly 1.6 to 3 times too large."}, "notes": ["The gradients are for atoms at rest. Vzz is the tensor's principal value of largest size. A coupling is the size of eQVzz/h, for the isotope's tabulated quadrupole moment Q (Stone, IAEA, INDC(NDS)-0833, 2021). A site's number counts its element's sites in the structure's order.", "The gradients are those of the magnetic state, whose order, uneven filling of the orbitals or slight distortion can give a site a gradient or an asymmetry that the structure's symmetry forbids. Where it makes a site's atoms differ, the largest is given. An NQR line leaves out the hyperfine field of that order, which would split it.", "The remaining notes are on the crystal's structure and ground state.", "r²SCAN puts the magnetic metals Cr, Fe and Co too low in energy beside many of their compounds, so one that has been made can seem unstable, most of all where that element is among its competing phases.", "r²SCAN can give a metal moments that are too large, or that the real one lacks, and can choose the wrong order.", "r²SCAN's large moments on Cr made several metals' volumes over 5% too large in our tests."], "caution": "Some of these results are doubtful; see the notes after them.", "values": {"sites": {"Ti": {"Vzz_1e21_V_per_m2": -1.34, "asymmetry": 0.63, "isotope": "49Ti", "quadrupole_coupling_size_MHz": 7.98, "highest_NQR_line_MHz": 1.64}, "Cr1": {"Vzz_1e21_V_per_m2": -1.48, "asymmetry": 0.33, "isotope": "53Cr", "quadrupole_coupling_size_MHz": 5.36, "highest_NQR_line_MHz": 2.73}, "Cr2": {"Vzz_1e21_V_per_m2": 1.19, "asymmetry": 0.49, "isotope": "53Cr", "quadrupole_coupling_size_MHz": 4.33, "highest_NQR_line_MHz": 2.25}, "Cr3": {"Vzz_1e21_V_per_m2": 0.49, "asymmetry": 0.53, "isotope": "53Cr", "quadrupole_coupling_size_MHz": 1.77, "highest_NQR_line_MHz": 0.926}, "Mn": {"Vzz_1e21_V_per_m2": -0.98, "asymmetry": 0.82, "Vzz_axis": "at 36° to its shortest bond (to Cr)", "isotope": "55Mn", "quadrupole_coupling_size_MHz": 7.83, "highest_NQR_line_MHz": 2.13}}}, "structure": {"cell": {"a": 9.502, "b": 2.983, "c": 9.054, "beta": 108.84}, "sites": [["Ti", "2a", 0, 0, 0], ["Cr", "4i", 0.0015, 0, 0.6647], ["Cr", "4i", 0.333, 0, 0.114], ["Cr", "4i", 0.3344, 0, 0.4469], ["Mn", "4i", 0.3308, 0, 0.7749]], "relaxed_in": "r²SCAN", "starting_structure": "a calculated one from the Alexandria database"}, "ground_state": {"method": "r²SCAN", "program": "dft", "energy_above_hull_meV_per_atom": 56, "magnetic_order": "antiferromagnetic"}, "notes_on_the_results": {"notes": ["By Löwdin's projections, Mn's d orbitals hold 5.69 electrons, and dxy + dx²−y² − (dxz + dyz)/2 − dz² is −0.05, with z along the axis of Vzz. These counts move charge from anions to cations, so they compare only between sites with like neighbours, and to about 0.03 electron. A positive imbalance makes Vzz more positive, but uneven p orbitals, which aren't counted, often outweigh it.", "At Ti, Cr1, Cr2 and Cr3, a coarser mesh of k-points may change the gradient by up to a quarter, or by 0.04 × 10²¹ V/m² where it is small.", "Where the asymmetry is near 1, Vzz's sign and axis say little."]}, "run_times": {"this_property": ["r²SCAN single point with electric field gradients, 2 runs (18 atoms, spin-polarised): 52 s (390 k-points) and 1.7 min (770 k-points) on 16 vCPUs (AMD EPYC).", "r²SCAN single point (18 atoms, 390 k-points, spin-polarised): 75 s on 16 vCPUs (AMD EPYC).", "Together these used 61 vCPU-minutes."]}}